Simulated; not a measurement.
{"formula": "ScZrF6", "space_group": "Fm-3m", "property": "optical response and colour of a metal", "method": {"name": "r²SCAN", "program": "dft", "known_error": "In our tests on 21 metals, its reflectance near 633 nm missed the measured one by 4 percentage points in the median, but by 19 to 28 in copper, TiN and AuAl₂, and in an earlier test by 38 in VN."}, "notes": ["The spectrum is that of independent particles, without local fields or spin–orbit coupling. The free electrons' damping isn't calculated, but taken as 0.1 eV. The transitions between bands are smeared by 0.1 eV, and their lifetimes, which would smooth peaks and dips, are left out.", "A reflectance is a flat surface's at normal incidence, and the colour is that of its mirror reflection in daylight. They and ε are means over polarisations. The film is free-standing and has that mean ε, and the sunlight is AM1.5G. The sphere is far smaller than the wavelength, and a value for a range is a mean over photon energy.", "These are the figures of the magnetic order that is given, and can change much with that order. The plasma energy and colour can be far off if the moments are false.", "The lowest plasmon is taken as the first energy at which ε₁ rises through zero with an ε₂ under 2, or under 5 if that zero is sharp. The strongest peak of energy loss can lie far higher.", "The remaining notes are on the crystal's structure and ground state.", "Without a U, r²SCAN can turn an insulating oxide or halide with moments into a metal.", "r²SCAN can give a metal moments that are too large, or that the real one lacks, and can choose the wrong order."], "caution": "The crystal's structure or ground state is in some doubt; see the notes after the results.", "structure": {"cell": {"a": 8.253}, "sites": [["Sc", "4a", 0, 0, 0], ["Zr", "4b", 0.5, 0.5, 0.5], ["F", "24e", 0.248, 0, 0]], "relaxed_in": "r²SCAN", "starting_structure": "a calculated one from the Alexandria database"}, "values": {"unscreened_plasma_energy_of_free_electrons_eV": 2.06, "lowest_plasmon_eV": 1.55, "interband_onset_eV": 8.1, "width_of_clear_window_above_plasmon_eV": 6.55, "reflectance_percent": {"450 nm": 1, "550 nm": 0, "633 nm": 0, "650 nm": 0}, "permittivity_at_633_nm": {"ε1": 0.85, "ε2": 0.06}, "interband_ε2": {"0.5 eV": 0.04, "0.75 eV": 0.02, "1 eV": 0.63, "1.25 eV": 0.53, "1.5 eV": 0.13, "2 eV": 0.0, "3 eV": 0.0, "5 eV": 0.01}, "colour_CIELAB": {"L*": 2, "a*": 3, "b*": -12, "C*": 12}, "sunlight_absorbed_by_an_opaque_piece_percent": 73, "daylight_through_a_10_nm_film_percent": 100, "absorption_of_a_small_sphere_in_water_um2_per_um3": {"400 to 700 nm": 0.41, "700 to 1350 nm": 12}, "mean_interband_ε2_from_800_to_2500_nm": 0.3}, "ground_state": {"method": "r²SCAN", "program": "dft", "energy_above_hull_meV_per_atom": 108, "magnetic_order": "ferromagnetic"}, "notes_on_the_results": {"notes": ["With the transitions between bands, the lowest plasmon lies at 1.55 eV, where the mean ε₁ rises through zero and ε₂, with the free electrons' part, is 0.21.", "Up to 8 eV, the mean ε₂ of the transitions between bands has a local peak of 0.82 at 1.1 eV. It first reaches 1 at 8.10 eV. It stays under 1 from the plasmon up to 8.10 eV, which is a clear window of 6.55 eV.", "Between 0.5 and 5 eV, a small sphere of it in water absorbs with its most prominent peak at 0.84 eV, where its cross-section for each volume is 113 μm² per μm³ and ε is −3.6 + 0.80i. The sphere's plasmon needs ε₁ near −3.5 and a small ε₂.", "The remaining notes are on the crystal's structure and ground state.", "The Sc and Zr ions lie on a symmetry axis and, by a rough count from the net moment, may have their d level partly filled, and no run started from a Jahn–Teller distortion that alternates from ion to ion. So r²SCAN could have missed a gap that needs such a distortion, or an order of the orbitals or charges."]}, "run_times": {"this_property": ["r²SCAN single point with independent-particle optics (8 atoms, 864 k-points, 87 bands, k·p interpolation between the k-points, spin-polarised): 57 s on 4 vCPUs (AMD EPYC)."]}}